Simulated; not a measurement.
{"material": "amorphous SiO₂/largely crystalline HfO₂ with an oxide layer of 75% U and 25% Te", "family": "dipole layers between amorphous silica and largely crystalline hafnia", "design": {"dopant": "Te", "codopant": "U", "share": 75}, "added_cations_1e14_per_cm2": {"Te": 1.81, "U": 5.44}, "method": "Learned potentials made this structure. NEP89 quenched the two films, and PET-MAD relaxed them, and then, with every mass set to 25 u, melted the middle of the stack at 5000 K, held it at 3200 K for 4.5 ps, cooled it to 1400 K in 9 ps and then to 100 K, and relaxed it. r²SCAN at 500 eV (PAW, Γ point, dipole correction) then relaxed it for up to 12 steps, towards 0.12 eV/Å. Atoms tagged 0 stayed where the potentials put them, and those tagged 2 moved as one body. The undoped stacks' and crystalline oxides' values were calculated beforehand in the DFT code, with the same PAW files. A threshold shift is the vacuum step of a blank, which is the same stack with a layer of HfO₂, less this stack's.", "check_against_measurements": "This method missed its check: for six elements, differences between mean shifts were 0.32 V off, where 0.25 was allowed and predicting no change gives 0.44. That supports a large change's direction, and not its size. The other quantities are unchecked. No measured shift was compared for Te. No measured shift was compared for U.", "limits": "There is no silicon channel, gate metal or fixed charge, and the layer was put at the interface by hand. The potentials have no explicit long-range electrostatics. PET-MAD's energies favour large dipoles more than r²SCAN's do, so it probably exaggerates differences between layers. The slab's free faces can set its gap. The melt's height is fixed by an assumed volume for each oxide, which the added thickness mostly repeats.", "note": "This is one small glass. Its step scatters from glass to glass by 0.6 to 1.2 V, depending on the layer, so only the mean of many is a prediction. A state's shares are as the DFT code divides it among the atoms, and another division would give other shares.", "zero_of_the_shifts": "The blank only adds HfO₂ to HfO₂, which should shift nothing, yet its vacuum step lies 0.26 ± 0.05 V from that of the stack with no layer, for an unknown cause. So the zero of these shifts is unsure by about that much, and those from the blank were mostly more negative than the measured ones.", "threshold_shift_of_all_cells_V": {"mean": -0.305, "standard_error": 0.071, "cells": 121, "mean_from_the_stack_with_no_layer": -0.029}, "r2SCAN": {"vacuum_step_hafnia_less_silica_eV": -1.267, "slab_gap_eV": 1.729, "highest_filled_state_shares": {"O": 0.95, "Si": 0.0, "Hf": 0.04, "U": 0.0, "Te": 0.0}, "lowest_empty_state_shares": {"O": 0.08, "Si": 0.0, "Hf": 0.0, "U": 0.91, "Te": 0.0}, "threshold_shift_V": -0.321, "largest_force_left_eV_per_angstrom": 0.072, "dopants": {"Te": {"effective_coordination_number": 2.99, "oxygen_bond_angstrom": 1.888, "share_of_its_oxygens_on_Si": 0.0, "share_of_its_oxygens_on_Hf": 0.83}, "U": {"effective_coordination_number": 4.35, "oxygen_bond_angstrom": 1.987, "share_of_its_oxygens_on_Si": 0.27, "share_of_its_oxygens_on_Hf": 0.38}}, "Si_O_Si_bridges": 45, "oxygens_on_one_Si": 7, "O_O_bonds": 0}, "structure_from_the_learned_potentials": {"cell_angstrom": [10.5, 10.5, 30.0], "elements": "O Si O O Si O O O O O O O Si Si O O Si Si O O Si O O O O O O Si Si O Si Si O Si Si Si O Si O O O Si Si O O O O O Si Si O O Si Si O O O O O O Si O O O O Si O O O O Si O O O O Hf O O Hf O O O O O O O Hf O O O O O O Hf O O O O Hf O O O Hf Hf O O Hf Hf O O O O O O O O Hf O Hf O Hf Hf O Hf O Hf O Hf O Hf Hf O Hf O O Hf O Hf Hf O O Hf O Hf U O O O U O U O O O Te U O O O U O Te O O O O O O O U O O O O", "tags": "111010100010011100000100100111111011000101011111000100100001010010110010122222112211112221212122112212111122211111121222122221212111212122211211111111111111111111111111111111", "positions_angstrom": [[2.074, 5.402, 9.752], [1.816, 6.579, 10.807], [10.38, 1.41, 10.444], [10.174, 3.996, 5.076], [7.763, 9.582, 12.542], [6.128, 1.006, 5.554], [5.767, 1.88, 10.044], [4.032, 7.667, 8.177], [0.287, 7.834, 7.392], [8.171, 8.088, 7.741], [7.432, 9.666, 14.108], [9.475, 1.37, 5.467], [5.433, 10.312, 6.448], [2.893, 4.067, 9.339], [9.786, 8.695, 9.749], [8.735, 8.305, 12.193], [9.619, 8.668, 8.141], [2.504, 10.096, 6.71], [2.319, 4.42, 5.454], [2.261, 8.677, 5.907], [0.765, 8.012, 5.847], [7.116, 6.999, 9.84], [1.303, 0.606, 6.337], [10.314, 9.224, 5.236], [8.56, 5.498, 11.446], [5.412, 8.695, 6.13], [7.575, 3.194, 5.378], [9.417, 4.154, 11.157], [5.224, 8.336, 11.702], [4.057, 3.836, 10.406], [6.99, 5.914, 11.06], [8.8, 1.397, 10.745], [10.064, 4.189, 9.675], [4.936, 7.294, 6.873], [5.483, 3.261, 10.89], [1.053, 2.381, 11.036], [6.409, 2.52, 7.68], [6.594, 1.3, 8.741], [6.242, 6.45, 7.32], [1.905, 2.812, 9.7], [8.523, 5.543, 8.3], [10.07, 8.293, 11.283], [10.264, 0.127, 6.121], [8.044, 0.995, 9.372], [8.391, 2.885, 11.273], [4.459, 8.434, 13.151], [6.426, 4.524, 10.473], [5.82, 6.806, 11.815], [9.132, 2.937, 5.784], [0.816, 5.0, 5.708], [6.099, 10.469, 7.931], [2.035, 7.942, 9.962], [6.217, 2.586, 6.055], [9.75, 4.507, 8.173], [0.313, 3.637, 11.876], [9.269, 3.171, 7.388], [0.504, 5.069, 7.306], [4.152, 6.164, 5.996], [0.719, 6.55, 5.144], [4.326, 8.846, 10.433], [3.755, 4.588, 6.227], [2.732, 6.379, 12.112], [2.544, 9.824, 8.302], [3.454, 4.271, 7.791], [10.273, 9.352, 15.25], [7.463, 6.754, 8.313], [5.547, 3.037, 12.502], [8.498, 0.398, 11.97], [3.888, 0.28, 6.307], [4.923, 3.544, 5.728], [3.264, 8.638, 9.21], [9.679, 10.195, 7.584], [3.983, 0.58, 21.234], [2.81, 2.384, 22.904], [0.084, 2.376, 23.099], [4.214, 7.625, 23.394], [2.842, 0.627, 24.855], [8.094, 0.628, 24.856], [0.028, 4.019, 19.722], [9.21, 0.657, 21.268], [0.078, 5.872, 23.103], [8.088, 4.126, 24.87], [9.162, 4.144, 21.306], [1.738, 5.031, 18.854], [1.365, 4.179, 21.178], [9.606, 5.876, 19.414], [9.461, 4.123, 23.395], [2.838, 4.124, 24.865], [0.403, 0.621, 24.914], [3.911, 4.097, 21.224], [2.802, 5.87, 22.907], [9.503, 7.757, 17.444], [8.051, 5.87, 22.909], [5.331, 7.662, 19.694], [8.061, 2.386, 22.909], [0.085, 9.37, 23.095], [6.673, 0.667, 20.946], [4.013, 7.539, 21.296], [1.552, 2.375, 24.487], [8.091, 7.623, 24.86], [9.18, 9.538, 19.338], [5.65, 7.63, 24.924], [7.948, 6.578, 16.846], [10.426, 7.88, 19.331], [5.844, 2.81, 15.726], [4.594, 4.093, 18.064], [4.214, 4.127, 23.394], [6.803, 2.378, 24.491], [5.331, 9.375, 23.102], [1.187, 9.502, 19.231], [2.206, 0.583, 14.936], [4.293, 5.283, 14.255], [9.256, 7.719, 21.171], [6.486, 9.298, 19.251], [6.738, 8.159, 16.295], [0.4, 7.624, 24.919], [0.282, 7.432, 15.806], [5.654, 0.627, 24.917], [9.466, 7.621, 23.391], [5.647, 4.126, 24.923], [7.869, 9.438, 20.832], [4.22, 0.628, 23.39], [2.839, 7.623, 24.862], [6.798, 5.876, 24.494], [5.335, 2.379, 23.102], [7.777, 2.399, 20.745], [5.327, 5.878, 23.108], [2.524, 9.336, 20.775], [2.808, 9.374, 22.906], [2.707, 5.735, 20.808], [7.998, 5.926, 20.718], [10.428, 0.785, 17.385], [1.551, 9.371, 24.487], [6.868, 4.236, 20.295], [8.06, 9.374, 22.907], [0.034, 0.701, 19.554], [0.397, 4.122, 24.921], [9.471, 0.623, 23.389], [6.801, 9.375, 24.489], [8.206, 4.396, 17.638], [0.502, 9.482, 12.027], [1.547, 5.87, 24.491], [6.735, 7.558, 21.114], [2.684, 2.345, 20.775], [5.599, 9.418, 15.362], [6.986, 5.202, 13.342], [6.816, 6.409, 18.766], [0.306, 6.852, 11.363], [1.249, 10.486, 13.574], [3.815, 6.412, 19.048], [3.188, 6.876, 14.099], [3.959, 9.225, 19.321], [1.454, 7.312, 17.594], [6.649, 2.096, 18.863], [2.74, 5.9, 17.488], [6.392, 4.082, 18.007], [10.082, 1.258, 14.484], [3.847, 1.878, 19.098], [1.499, 7.44, 20.668], [6.134, 4.006, 14.362], [9.241, 2.425, 19.402], [9.318, 0.372, 15.969], [1.829, 1.5, 12.164], [9.234, 6.315, 15.382], [5.398, 0.071, 17.19], [4.82, 0.257, 14.51], [6.416, 9.415, 11.682], [4.016, 7.808, 15.735], [1.236, 2.398, 19.316], [5.21, 0.499, 19.186], [6.425, 5.343, 16.125], [1.681, 5.973, 15.363], [1.472, 0.623, 21.078], [1.693, 8.257, 14.19]]}, "structure_after_r2SCAN": {"cell_angstrom": [10.5, 10.5, 30.0], "elements": "O Si O O Si O O O O O O O Si Si O O Si Si O O Si O O O O O O Si Si O Si Si O Si Si Si O Si O O O Si Si O O O O O Si Si O O Si Si O O O O O O Si O O O O Si O O O O Si O O O O Hf O O Hf O O O O O O O Hf O O O O O O Hf O O O O Hf O O O Hf Hf O O Hf Hf O O O O O O O O Hf O Hf O Hf Hf O Hf O Hf O Hf O Hf Hf O Hf O O Hf O Hf Hf O O Hf O Hf U O O O U O U O O O Te U O O O U O Te O O O O O O O U O O O O", "tags": "111010100010011100000100100111111011000101011111000100100001010010110010122222112211112221212122112212111122211111121222122221212111212122211211111111111111111111111111111111", "positions_angstrom": [[2.01, 5.338, 9.703], [1.797, 6.545, 10.712], [10.423, 1.382, 10.434], [10.174, 3.996, 5.076], [7.77, 9.547, 12.415], [6.128, 1.006, 5.554], [5.698, 1.83, 10.002], [4.032, 7.667, 8.177], [0.287, 7.834, 7.392], [8.171, 8.088, 7.741], [7.374, 9.694, 13.963], [9.475, 1.37, 5.467], [5.433, 10.312, 6.448], [2.887, 4.037, 9.313], [9.78, 8.676, 9.746], [8.756, 8.264, 12.186], [9.619, 8.668, 8.141], [2.504, 10.096, 6.71], [2.319, 4.42, 5.454], [2.261, 8.677, 5.907], [0.765, 8.012, 5.847], [7.168, 6.93, 9.866], [1.303, 0.606, 6.337], [10.314, 9.224, 5.236], [8.622, 5.47, 11.379], [5.412, 8.695, 6.13], [7.575, 3.194, 5.378], [9.475, 4.136, 11.14], [5.221, 8.338, 11.57], [4.051, 3.877, 10.4], [6.967, 5.829, 11.117], [8.844, 1.398, 10.723], [10.092, 4.116, 9.65], [4.936, 7.294, 6.873], [5.47, 3.237, 10.793], [1.1, 2.348, 11.016], [6.409, 2.52, 7.68], [6.594, 1.3, 8.741], [6.242, 6.45, 7.32], [1.959, 2.745, 9.679], [8.523, 5.543, 8.3], [10.078, 8.25, 11.262], [10.264, 0.127, 6.121], [8.054, 1.048, 9.36], [8.457, 2.861, 11.324], [4.592, 8.449, 13.105], [6.466, 4.448, 10.402], [5.616, 6.772, 11.585], [9.132, 2.937, 5.784], [0.816, 5.0, 5.708], [6.099, 10.469, 7.931], [2.002, 7.892, 9.866], [6.217, 2.586, 6.055], [9.75, 4.507, 8.173], [0.387, 3.619, 11.846], [9.269, 3.171, 7.388], [0.504, 5.069, 7.306], [4.152, 6.164, 5.996], [0.719, 6.55, 5.144], [4.221, 8.946, 10.437], [3.755, 4.588, 6.227], [2.809, 6.384, 11.959], [2.544, 9.824, 8.302], [3.454, 4.271, 7.791], [10.307, 9.195, 15.065], [7.463, 6.754, 8.313], [5.557, 2.92, 12.4], [8.522, 0.358, 11.899], [3.888, 0.28, 6.307], [4.923, 3.544, 5.728], [3.236, 8.638, 9.182], [9.679, 10.195, 7.584], [4.381, 0.322, 20.971], [3.198, 2.088, 22.639], [0.472, 2.08, 22.834], [4.602, 7.33, 23.129], [3.23, 0.331, 24.59], [8.482, 0.332, 24.59], [0.4, 3.726, 19.462], [9.589, 0.371, 20.993], [0.466, 5.576, 22.838], [8.476, 3.831, 24.605], [9.538, 3.835, 21.046], [2.11, 4.733, 18.62], [1.737, 3.882, 20.928], [9.96, 5.567, 19.165], [9.849, 3.827, 23.129], [3.226, 3.828, 24.6], [0.791, 0.325, 24.649], [4.29, 3.821, 20.942], [3.189, 5.574, 22.642], [9.728, 7.461, 17.218], [8.439, 5.574, 22.644], [5.693, 7.398, 19.387], [8.448, 2.09, 22.644], [0.472, 9.075, 22.83], [7.055, 0.39, 20.71], [4.394, 7.225, 21.003], [1.939, 2.079, 24.222], [8.478, 7.328, 24.595], [9.535, 9.243, 19.069], [6.037, 7.334, 24.659], [8.086, 6.528, 16.491], [10.766, 7.574, 19.064], [6.271, 2.701, 15.509], [4.956, 3.913, 17.807], [4.602, 3.831, 23.129], [7.19, 2.082, 24.226], [5.718, 9.079, 22.837], [1.541, 9.186, 18.965], [2.236, 0.476, 14.909], [4.385, 5.021, 14.15], [9.632, 7.434, 20.907], [6.836, 9.052, 19.006], [6.871, 8.079, 16.056], [0.787, 7.328, 24.654], [0.451, 7.268, 15.529], [6.042, 0.331, 24.652], [9.854, 7.326, 23.126], [6.035, 3.831, 24.658], [8.248, 9.141, 20.571], [4.608, 0.333, 23.125], [3.226, 7.328, 24.596], [7.186, 5.58, 24.229], [5.723, 2.083, 22.836], [8.169, 2.14, 20.48], [5.715, 5.582, 22.843], [2.873, 9.009, 20.505], [3.196, 9.078, 22.641], [3.08, 5.439, 20.553], [8.382, 5.624, 20.483], [10.73, 0.503, 17.16], [1.938, 9.075, 24.221], [7.26, 3.99, 19.992], [8.448, 9.078, 22.642], [0.407, 0.404, 19.304], [0.784, 3.826, 24.655], [9.859, 0.327, 23.124], [7.188, 9.08, 24.223], [8.513, 4.132, 17.241], [0.539, 9.425, 11.97], [1.934, 5.575, 24.226], [7.114, 7.251, 20.79], [3.033, 2.076, 20.524], [5.634, 9.359, 15.216], [6.839, 5.261, 12.898], [7.086, 6.144, 18.381], [0.329, 6.818, 11.351], [1.336, 10.398, 13.506], [4.094, 6.241, 18.694], [3.356, 6.76, 13.899], [4.322, 8.986, 19.07], [1.67, 6.974, 17.314], [6.994, 1.844, 18.646], [3.021, 5.637, 17.233], [6.747, 3.828, 17.689], [10.155, 1.124, 14.378], [4.216, 1.644, 18.861], [1.856, 7.137, 20.405], [6.234, 3.95, 14.103], [9.603, 2.149, 19.119], [9.46, 0.213, 15.872], [1.88, 1.448, 12.138], [9.354, 6.292, 14.995], [5.694, -0.053, 16.977], [4.78, 0.224, 14.475], [6.47, 9.346, 11.496], [4.162, 7.535, 15.581], [1.601, 2.101, 19.066], [5.574, 0.277, 19.049], [6.652, 5.206, 15.774], [1.821, 5.842, 14.932], [1.865, 0.313, 20.806], [1.867, 8.242, 14.097]]}, "run_times": ["melt and quench of 2 cells with the learned potential PET-MAD, 64 runs (174 atoms): 2,227 to 6,177 s each on 4 vCPUs (AMD EPYC, Intel Xeon).", "r²SCAN relaxation, 127 runs (174 atoms): 573 to 6,241 s each on 16 vCPUs (AMD EPYC, Intel Xeon).", "HSE06 single point, 4 runs (174 atoms): 844 to 1,177 s each on 16 vCPUs (AMD EPYC)."]}